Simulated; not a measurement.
{"material": "amorphous SiO₂/largely crystalline HfO₂ with an oxide layer of 50% Ge and 50% Ho", "family": "dipole layers between amorphous silica and largely crystalline hafnia", "design": {"dopant": "Ho", "codopant": "Ge", "share": 50}, "added_cations_1e14_per_cm2": {"Ge": 3.63, "Ho": 3.63}, "method": "Learned potentials made this structure. NEP89 quenched the two films, and PET-MAD relaxed them, and then, with every mass set to 25 u, melted the middle of the stack at 5000 K, held it at 3200 K for 4.5 ps, cooled it to 1400 K in 9 ps and then to 100 K, and relaxed it. r²SCAN in our DFT code at 500 eV (PAW, Γ point, dipole correction) then relaxed it for up to 12 steps, towards 0.12 eV/Å. Atoms tagged 0 stayed where the potentials put them, and those tagged 2 moved as one body. The undoped stacks' and crystalline oxides' values were calculated beforehand in our DFT code, with the same PAW files. A threshold shift is the vacuum step of a blank, which is the same stack with a layer of HfO₂, less this stack's. The learned potential is poor for open 4f shells, so it melted Y in place of Ho, and only the DFT relaxation tells the two apart. There Ho is trivalent, with its 4f electrons held in the core, so their levels are left out of the gap.", "check_against_measurements": "This method missed its check: for six elements, differences between mean shifts were 0.32 V off, where 0.25 was allowed and predicting no change gives 0.44. That supports a large change's direction, and not its size. The other quantities are unchecked. No measured shift was compared for Ge. No measured shift was compared for Ho.", "limits": "There is no silicon channel, gate metal or fixed charge, and the layer was put at the interface by hand. The potentials have no explicit long-range electrostatics. PET-MAD's energies favour large dipoles more than r²SCAN's do, so it probably exaggerates differences between layers. The slab's free faces can set its gap. The melt's height is fixed by an assumed volume for each oxide, which the added thickness mostly repeats.", "note": "This is one small glass. Its step scatters from glass to glass by 0.6 to 1.2 V, depending on the layer, so only the mean of many is a prediction. A state's shares are as our DFT code divides it among the atoms, and another division would give other shares.", "caution": "Some of these results are doubtful; see the notes after them.", "zero_of_the_shifts": "The blank only adds HfO₂ to HfO₂, which should shift nothing, yet its vacuum step lies 0.26 ± 0.05 V from that of the stack with no layer, for an unknown cause. So the zero of these shifts is unsure by about that much, and those from the blank were mostly more negative than the measured ones. This layer's mean shift is negative from the blank and positive from the stack with no layer, so the calculation doesn't show which way it moves a threshold.", "threshold_shift_of_all_cells_V": {"mean": -0.225, "standard_error": 0.069, "cells": 126, "mean_from_the_stack_with_no_layer": 0.033}, "r2SCAN": {"vacuum_step_hafnia_less_silica_eV": -1.066, "slab_gap_eV": 4.006, "highest_filled_state_shares": {"O": 0.95, "Si": 0.0, "Hf": 0.05, "Ge": 0.0, "Ho": 0.0}, "lowest_empty_state_shares": {"O": 0.59, "Si": 0.01, "Hf": 0.11, "Ge": 0.22, "Ho": 0.07}, "threshold_shift_V": -0.229, "largest_force_left_eV_per_angstrom": 0.108, "dopants": {"Ge": {"effective_coordination_number": 3.93, "oxygen_bond_angstrom": 1.756, "share_of_its_oxygens_on_Si": 0.13, "share_of_its_oxygens_on_Hf": 0.6}, "Ho": {"effective_coordination_number": 4.32, "oxygen_bond_angstrom": 2.184, "share_of_its_oxygens_on_Si": 0.38, "share_of_its_oxygens_on_Hf": 0.38}}, "Si_O_Si_bridges": 46, "oxygens_on_one_Si": 5, "O_O_bonds": 0}, "structure_from_the_learned_potentials": {"cell_angstrom": [10.5, 10.5, 29.0], "elements": "O O Si O O O O Si O O O Si O O O Si O Si Si O O O O O O O Si O Si Si O O O Si O O Si O Si O Si O O O O Si O O Si O Si O O O O Si O O Si O O Si Si O O Si Si O Si Si O O O O Hf O O O O O O O O O Hf Hf O Hf Hf O O Hf O Hf O O O Hf O Hf Hf O O O O O O Hf Hf O O O Hf Hf O O Hf O Hf O O Hf O O O Hf O O O O Hf Hf O Hf O O O Hf O O O O Hf Hf O Ge O O O Ge O Ho Ge O O O O Ge O O O Ho Ho O O Ho", "tags": "1000100110000110010010110010011010101111100110011111001110000100111100112212111222122212111221121121212122212211121212112222122111122211211121211111111111111111111111", "positions_angstrom": [[6.466, 9.002, 9.837], [10.329, 9.98, 5.372], [3.38, 1.358, 6.075], [6.757, 5.049, 8.269], [0.832, 9.385, 9.808], [6.169, 8.656, 5.572], [4.841, 9.188, 7.754], [3.747, 8.502, 11.83], [3.711, 4.463, 11.947], [3.032, 5.545, 5.147], [8.821, 7.913, 5.448], [7.364, 7.682, 6.115], [7.902, 3.769, 6.3], [8.557, 7.351, 9.987], [3.477, 2.127, 10.511], [0.332, 0.782, 6.19], [10.494, 8.426, 7.48], [4.272, 2.05, 9.071], [10.331, 9.633, 8.569], [9.469, 2.91, 8.296], [9.376, 4.01, 10.816], [4.723, 3.605, 8.896], [4.944, 6.062, 9.972], [5.299, 0.8, 9.315], [10.488, 4.592, 6.592], [1.016, 7.548, 5.181], [10.292, 3.422, 9.603], [3.54, 8.05, 5.809], [9.413, 3.357, 6.735], [5.035, 5.555, 11.594], [6.887, 1.693, 15.028], [0.295, 0.471, 7.794], [0.622, 2.215, 10.338], [10.304, 8.426, 5.85], [3.953, 6.879, 11.984], [1.853, 0.997, 5.754], [0.821, 9.29, 11.415], [6.131, 4.31, 10.969], [3.656, 2.794, 11.983], [7.764, 6.261, 14.819], [0.832, 1.794, 11.887], [9.912, 2.078, 5.868], [6.963, 6.157, 5.812], [8.524, 6.562, 12.413], [0.863, 4.534, 9.066], [3.625, 4.202, 5.913], [1.872, 6.428, 7.312], [2.071, 8.397, 11.989], [7.803, 8.475, 9.135], [3.986, 9.169, 10.364], [5.73, 4.728, 9.456], [1.051, 0.238, 12.068], [3.558, 1.579, 7.682], [3.666, 2.724, 5.223], [4.409, 9.236, 13.061], [5.107, 9.676, 9.288], [2.114, 2.557, 12.624], [4.324, 0.111, 5.608], [2.386, 6.914, 5.828], [5.187, 4.408, 6.28], [7.48, 7.823, 7.715], [9.465, 7.222, 11.313], [4.714, 9.126, 6.153], [2.556, 3.998, 7.136], [0.335, 6.474, 11.035], [9.51, 3.858, 12.44], [7.537, 5.688, 13.32], [4.803, 2.167, 12.892], [6.7, 4.818, 6.657], [1.29, 4.928, 7.548], [0.265, 4.628, 13.128], [8.793, 9.763, 9.016], [6.339, 5.723, 23.789], [1.089, 8.477, 22.028], [2.502, 3.536, 18.523], [1.081, 5.75, 21.837], [9.887, 9.827, 16.525], [2.396, 3.693, 16.448], [6.209, 4.582, 20.244], [4.593, 8.479, 22.017], [4.592, 0.504, 21.832], [6.34, 0.473, 23.784], [1.936, 8.936, 15.293], [2.837, 5.725, 23.783], [9.842, 9.597, 22.326], [8.088, 1.76, 23.421], [2.877, 4.528, 20.22], [8.088, 7.009, 23.419], [1.253, 0.583, 19.636], [0.777, 2.372, 18.908], [4.231, 4.676, 18.011], [4.589, 1.762, 23.415], [4.588, 3.228, 22.026], [4.74, 0.678, 19.722], [3.16, 1.812, 19.356], [9.839, 8.162, 23.853], [6.418, 7.087, 19.891], [8.022, 0.586, 19.639], [6.337, 8.165, 23.84], [6.262, 8.546, 18.495], [4.589, 7.014, 23.41], [8.077, 4.597, 18.11], [6.337, 2.914, 23.85], [6.343, 9.754, 20.2], [1.085, 3.225, 22.026], [9.836, 5.72, 23.789], [8.095, 8.474, 22.028], [9.507, 8.168, 17.752], [9.834, 4.344, 22.319], [9.836, 2.912, 23.846], [7.609, 7.148, 17.454], [9.764, 4.594, 20.201], [7.89, 5.674, 19.72], [2.836, 4.345, 22.319], [6.376, 8.879, 16.053], [2.842, 8.164, 23.84], [2.941, 8.41, 18.524], [9.842, 0.472, 23.798], [9.728, 3.616, 18.162], [2.792, 7.015, 19.943], [2.837, 2.914, 23.846], [2.842, 9.597, 22.315], [8.095, 0.498, 21.841], [4.59, 5.749, 21.833], [8.039, 9.589, 18.288], [1.087, 1.761, 23.418], [2.844, 0.473, 23.782], [2.817, 9.797, 20.167], [4.614, 9.821, 18.178], [6.346, 1.702, 19.472], [4.627, 5.834, 19.718], [6.339, 4.346, 22.32], [8.086, 3.221, 22.026], [1.086, 7.011, 23.417], [9.957, 10.287, 20.078], [8.781, 1.767, 18.178], [8.086, 5.748, 21.837], [0.824, 6.247, 19.778], [4.179, 0.924, 15.313], [2.697, 6.974, 16.904], [1.085, 0.502, 21.837], [5.11, 6.648, 15.555], [6.346, 9.597, 22.315], [3.856, 5.171, 16.099], [8.124, 4.162, 13.206], [1.048, 10.258, 16.145], [9.414, 7.086, 19.518], [4.659, 7.314, 18.252], [2.14, 5.977, 14.613], [5.248, 2.136, 14.654], [9.816, 3.268, 16.164], [8.736, 1.336, 16.023], [1.444, 7.188, 15.724], [0.931, 4.951, 18.279], [4.833, 3.786, 15.114], [1.842, 10.32, 17.723], [0.903, 8.015, 18.556], [6.742, 7.158, 15.878], [0.682, 1.142, 15.198], [10.012, 2.29, 12.738], [6.006, 5.884, 12.882], [1.026, 3.277, 14.873], [1.886, 5.968, 12.33], [10.288, 7.12, 16.159], [9.904, 8.702, 11.909], [4.398, 9.354, 15.163]]}, "structure_after_r2SCAN": {"cell_angstrom": [10.5, 10.5, 29.0], "elements": "O O Si O O O O Si O O O Si O O O Si O Si Si O O O O O O O Si O Si Si O O O Si O O Si O Si O Si O O O O Si O O Si O Si O O O O Si O O Si O O Si Si O O Si Si O Si Si O O O O Hf O O O O O O O O O Hf Hf O Hf Hf O O Hf O Hf O O O Hf O Hf Hf O O O O O O Hf Hf O O O Hf Hf O O Hf O Hf O O Hf O O O Hf O O O O Hf Hf O Hf O O O Hf O O O O Hf Hf O Ge O O O Ge O Ho Ge O O O O Ge O O O Ho Ho O O Ho", "tags": "1000100110000110010010110010011010101111100110011111001110000100111100112212111222122212111221121121212122212211121212112222122111122211211121211111111111111111111111", "positions_angstrom": [[6.433, 9.039, 9.829], [10.329, 9.98, 5.372], [3.38, 1.358, 6.075], [6.757, 5.049, 8.269], [0.812, 9.418, 9.823], [6.169, 8.656, 5.572], [4.841, 9.188, 7.754], [3.65, 8.555, 11.816], [3.593, 4.539, 11.865], [3.032, 5.545, 5.147], [8.821, 7.913, 5.448], [7.364, 7.682, 6.115], [7.902, 3.769, 6.3], [8.451, 7.365, 10.029], [3.37, 2.179, 10.468], [0.332, 0.782, 6.19], [10.494, 8.426, 7.48], [4.236, 2.068, 9.077], [10.331, 9.633, 8.569], [9.469, 2.91, 8.296], [9.282, 4.086, 10.755], [4.723, 3.605, 8.896], [4.884, 6.096, 9.894], [5.252, 0.82, 9.349], [10.488, 4.592, 6.592], [1.016, 7.548, 5.181], [10.249, 3.473, 9.596], [3.54, 8.05, 5.809], [9.413, 3.357, 6.735], [4.932, 5.621, 11.526], [6.654, 1.892, 14.983], [0.295, 0.471, 7.794], [0.535, 2.255, 10.338], [10.304, 8.426, 5.85], [3.842, 6.934, 11.9], [1.853, 0.997, 5.754], [0.743, 9.356, 11.43], [6.058, 4.372, 10.966], [3.519, 2.876, 11.929], [7.495, 6.303, 14.831], [0.712, 1.861, 11.892], [9.912, 2.078, 5.868], [6.963, 6.157, 5.812], [8.456, 6.689, 12.498], [0.849, 4.561, 9.069], [3.625, 4.202, 5.913], [1.872, 6.428, 7.312], [1.978, 8.452, 12.0], [7.765, 8.495, 9.134], [3.926, 9.207, 10.349], [5.702, 4.758, 9.44], [0.956, 0.308, 12.083], [3.558, 1.579, 7.682], [3.666, 2.724, 5.223], [4.286, 9.291, 13.058], [5.067, 9.698, 9.291], [1.989, 2.654, 12.589], [4.324, 0.111, 5.608], [2.386, 6.914, 5.828], [5.187, 4.408, 6.28], [7.48, 7.823, 7.715], [9.372, 7.297, 11.346], [4.714, 9.126, 6.153], [2.556, 3.998, 7.136], [0.235, 6.552, 11.042], [9.381, 3.944, 12.379], [7.405, 5.781, 13.301], [4.668, 2.264, 12.836], [6.7, 4.818, 6.657], [1.29, 4.928, 7.548], [0.132, 4.708, 13.072], [8.786, 9.755, 9.005], [5.961, 5.933, 23.677], [0.711, 8.687, 21.917], [2.147, 3.722, 18.42], [0.703, 5.96, 21.725], [9.568, 9.985, 16.415], [2.088, 3.872, 16.346], [5.845, 4.778, 20.133], [4.215, 8.689, 21.905], [4.214, 0.714, 21.72], [5.962, 0.683, 23.673], [1.682, 9.087, 15.246], [2.459, 5.935, 23.671], [9.464, 9.807, 22.214], [7.71, 1.97, 23.31], [2.474, 4.742, 20.102], [7.71, 7.219, 23.307], [0.889, 0.78, 19.537], [0.424, 2.561, 18.809], [3.897, 4.849, 17.931], [4.211, 1.972, 23.304], [4.21, 3.438, 21.914], [4.372, 0.849, 19.59], [2.805, 2.009, 19.253], [9.461, 8.372, 23.742], [6.077, 7.272, 19.775], [7.655, 0.754, 19.523], [5.959, 8.375, 23.729], [5.915, 8.721, 18.383], [4.211, 7.224, 23.298], [7.719, 4.757, 17.986], [5.959, 3.124, 23.738], [5.97, 9.934, 20.08], [0.707, 3.435, 21.914], [9.458, 5.93, 23.677], [7.717, 8.684, 21.917], [9.167, 8.324, 17.632], [9.456, 4.554, 22.207], [9.458, 3.122, 23.735], [7.281, 7.296, 17.375], [9.395, 4.765, 20.083], [7.537, 5.846, 19.597], [2.458, 4.555, 22.207], [6.092, 9.015, 15.937], [2.464, 8.374, 23.728], [2.582, 8.59, 18.421], [9.464, 0.682, 23.686], [9.374, 3.791, 18.042], [2.428, 7.221, 19.85], [2.458, 3.124, 23.734], [2.464, 9.807, 22.203], [7.717, 0.708, 21.729], [4.212, 5.959, 21.722], [7.704, 9.757, 18.181], [0.709, 1.971, 23.306], [2.466, 0.683, 23.671], [2.462, 9.996, 20.054], [4.265, 9.999, 18.026], [5.979, 1.864, 19.338], [4.268, 6.028, 19.614], [5.961, 4.556, 22.208], [7.708, 3.431, 21.914], [0.708, 7.221, 23.306], [9.592, 10.48, 19.977], [8.44, 1.937, 18.074], [7.708, 5.958, 21.725], [0.481, 6.416, 19.657], [3.964, 1.079, 15.254], [2.359, 7.087, 16.852], [0.706, 0.712, 21.725], [4.808, 6.804, 15.476], [5.968, 9.807, 22.203], [3.562, 5.32, 16.019], [7.999, 4.261, 13.146], [0.736, 10.394, 16.053], [9.072, 7.253, 19.403], [4.303, 7.501, 18.165], [1.918, 6.183, 14.511], [5.018, 2.299, 14.603], [9.535, 3.379, 16.061], [8.462, 1.473, 15.946], [1.156, 7.339, 15.635], [0.566, 5.132, 18.148], [4.538, 3.942, 15.016], [1.495, 10.504, 17.638], [0.551, 8.184, 18.423], [6.444, 7.284, 15.788], [0.424, 1.266, 15.082], [9.874, 2.376, 12.699], [5.9, 6.01, 12.796], [0.748, 3.366, 14.812], [1.794, 6.027, 12.299], [9.987, 7.303, 16.019], [9.811, 8.792, 11.898], [4.117, 9.522, 15.132]]}, "notes_on_the_results": {"known_limit": "Where our DFT code holds a lanthanide's 4f shell in the core, it uses pslibrary's PAW files with an added f projector. That projector was set by agreement with VASP, so a repeat in VASP isn't wholly independent. "}, "run_times": ["melt and quench of 2 cells with the learned potential PET-MAD, 64 runs (166 atoms): 2,345 to 5,804 s each on 4 vCPUs (AMD EPYC, Intel Xeon).", "r²SCAN relaxation in our DFT code, 127 runs (166 atoms): 104 to 1,293 s each on 16 vCPUs (AMD EPYC, Intel Xeon).", "HSE06 single point in our DFT code, 4 runs (166 atoms): 643 to 992 s each on 16 vCPUs (AMD EPYC)."]}